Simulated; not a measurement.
{"material": "Mg on AlGaN₂(10-10)", "family": "contacts to nitride semiconductors", "design": {"semiconductor": "AlGaN2", "face": "(10-10)", "contact": "Mg"}, "name": "Mg on AlGaN₂(10-10)", "semiconductor": "AlGaN2", "semiconductor_face": "(10-10)", "contact": "Mg", "contact_structure": "hcp", "contact_space_group": "P6_3/mmc", "spin": "none, so any magnetic order is left out", "terminating_element": null, "segregated_element": null, "method": "Periodic cells of alternating semiconductor and contact, each with two interfaces and its own orientation of the contact, which takes the strain. The learned potential PET-MAD chose each cell's endings and arrangement. Our DFT code then relaxed all but the semiconductor's middle in r²SCAN (PAW, 480 eV). A barrier joins r²SCAN's Fermi level to the bulk's HSE06 band edges through the electrostatic potential in that middle, with spin–orbit coupling in the valence edge. It is the named face's, and the interface energy is the mean of that face's and the opposite one's. The interface energy is against the bulk semiconductor and the strained contact, whose strain energy is the learned potential's, at the chemical potentials given, which are in the middle of any range that is left free, and against the pure element for any added atoms. That with no reservoir has each cell at the potentials that favour it least, of those that the two crystals allow with the difference between the two mixed elements held as given. A relaxation has settled once its forces are under 0.12 eV/Å and the next step promises under 0.03 eV, or once they are under 0.35 eV/Å and two steps have gained under 0.03 eV.", "check_against_measurements": {"summary": "This method failed its comparison with measurements on such contacts. Against published electron barriers of 13 contacts on GaN and AlN, it was 1.16 eV off (root mean square), though studies of n-type and p-type layers differ by more than that among themselves. Within one study, the difference between two contacts was 1.00 eV off, which is worse than the 0.42 eV of predicting none. AlGaN₂, BN, most compounds and interface energies are unchecked. That comparison came before the search was made to favour stoichiometric faces, and a rerun of most of its cases was still worse than predicting none. The calculated gaps of GaN and AlN are 3.15 and 5.61 eV, against a measured 3.43 (Liu et al., MRS Proceedings) and 6.02 (Physical Review B 82, 075208, 2010). So these values are this method's, and aren't known to be a real contact's.", "properties": {}}, "notes": ["this face is nonpolar, but the ordered crystal's two sides differ, so the barrier is one side's, and is rough, as the potential's slope in the semiconductor's middle is followed in a straight line to the face", "every interface is clean and at 0 K; the search lets the outer 3 to 4 Å of each crystal mix, which for a reactive metal can take up most or all of the contact, as that may be only 11 Å thick", "the search is short and can miss the lowest arrangement, and the barriers have no image lowering or band bending", "the k-mesh is shifted to leave out the zone's centre, so states at a band's very edge aren't sampled; a negative barrier means that the Fermi level lies in the band, and its size is rough", "VASP supplied the band edges' small steps from the k-mesh to the true extrema, and the spin–orbit shift", "the two mixed elements' chemical potentials differ as the energies of formation of AlN and GaN do, or as nearly as the contact allows", "in choosing the cells, any more or less N than a stoichiometric face has was priced at whichever end of the semiconductor's range of chemical potentials favours it least", "AlGaN₂ is an ordered crystal, which stands for the alloy with equal parts"], "caution": "Some of these results are doubtful; see the notes after them.", "electron_barrier_eV": 2.37, "hole_barrier_eV": 1.81, "hse06_band_gap_eV": 4.18, "interface_energy_J_per_m2": 0.09, "interface_energy_with_no_reservoir_J_per_m2": 0.33, "values_are": "means over the cells", "cells_without_a_result": 0, "barrier_standard_error_eV": 0.5, "barrier_standard_error_is": "from these cells' scatter", "chemical_potentials_against_the_elements_eV": {"Al": -2.6, "Ga": -0.65, "N": -0.65, "Mg": 0.0}, "cells": [{"contact_face": "(10-10)", "contact_strains_percent": [4.8, -6.7], "area_angstrom2": 32.1, "formula": "Al16Ga20Mg18N36", "electron_barrier_eV": 1.87, "hole_barrier_eV": 2.31, "interface_energy_J_per_m2": 0.2, "rough_electron_barrier_at_the_opposite_face_eV": 2.89, "k_mesh": [6, 6, 1], "largest_force_eV_per_angstrom": 0.064, "relaxation_settled": true, "thickest_mixed_layer_angstrom": 4.4, "contact_atoms": 18, "contact_atoms_over_3.6_angstrom_from_the_semiconductors": 2, "structure_from_the_learned_potential": {"lattice_angstrom": [[3.145, 5.098, 0.0], [-3.145, 5.098, 0.0], [-1.833, 3.093, 37.383]], "species": ["Mg", "Ga", "Ga", "Mg", "Mg", "N", "N", "Mg", "Mg", "Ga", "Ga", "N", "N", "N", "N", "Al", "Al", "Ga", "Ga", "N", "N", "Al", "N", "Al", "N", "Ga", "N", "Ga", "N", "Al", "N", "Al", "N", "Ga", "N", "Ga", "N", "Al", "N", "Al", "N", "Ga", "N", "Ga", "N", "Al", "N", "Al", "N", "Ga", "N", "Ga", "N", "Al", "N", "Al", "N", "Ga", "N", "Ga", "N", "Al", "Al", "N", "N", "N", "N", "Ga", "Ga", "Al", "Al", "N", "N", "Ga", "Mg", "N", "N", "Mg", "Mg", "Ga", "Mg", "Mg", "Mg", "Mg", "Mg", "Mg", "Mg", "Mg", "Mg", "Mg"], "cartesian_positions_angstrom": [[-0.082, 2.349, -15.629], [1.643, 4.774, -15.622], [-0.463, 5.307, -14.222], [-1.597, 2.942, -13.055], [1.588, 2.884, -13.086], [-0.006, 8.187, -11.696], [0.007, 2.93, -11.678], [-0.02, 5.021, -11.348], [0.007, 10.22, -11.299], [1.557, 7.566, -10.463], [-1.56, 7.573, -10.463], [1.54, 5.702, -10.371], [-1.55, 5.712, -10.345], [1.573, 3.223, -8.679], [-1.574, 3.219, -8.681], [1.566, 5.126, -8.627], [-1.568, 5.125, -8.615], [0.001, 2.541, -7.742], [-0.002, 7.639, -7.737], [-0.004, 0.584, -7.693], [0.0, 5.683, -7.683], [0.001, 5.107, -5.894], [-0.0, 3.208, -5.918], [-0.0, 0.012, -5.898], [-0.0, 8.309, -5.916], [-1.573, 2.55, -4.994], [1.573, 5.681, -4.994], [1.573, 2.55, -4.994], [-1.573, 5.681, -4.994], [1.573, 5.109, -3.178], [1.573, 3.217, -3.178], [-1.573, 5.109, -3.178], [-1.573, 3.217, -3.178], [0.0, 2.55, -2.27], [0.0, 0.584, -2.27], [0.0, 7.647, -2.27], [0.0, 5.681, -2.27], [0.0, 0.012, -0.454], [0.0, 8.314, -0.454], [0.0, 5.109, -0.454], [0.0, 3.217, -0.454], [1.573, 2.55, 0.454], [-1.573, 5.681, 0.454], [-1.573, 2.55, 0.454], [1.573, 5.681, 0.454], [-1.573, 5.109, 2.27], [-1.573, 3.217, 2.27], [1.573, 5.109, 2.27], [1.573, 3.217, 2.27], [0.0, 7.647, 3.178], [0.0, 5.681, 3.178], [0.0, 2.55, 3.178], [0.0, 0.584, 3.178], [0.0, 5.109, 4.994], [0.0, 3.217, 4.994], [0.0, 0.012, 4.994], [0.0, 8.314, 4.994], [-1.572, 2.556, 5.902], [1.572, 5.689, 5.902], [1.572, 2.55, 5.894], [-1.573, 5.683, 5.906], [1.574, 5.108, 7.7], [-1.573, 5.11, 7.712], [1.572, 3.214, 7.709], [-1.569, 3.218, 7.733], [0.003, 5.687, 8.627], [-0.005, 0.595, 8.627], [-0.003, 7.658, 8.63], [0.008, 2.561, 8.64], [0.045, 5.069, 10.396], [-0.045, 10.179, 10.402], [-0.049, 8.323, 10.436], [0.063, 3.214, 10.466], [-1.552, 7.626, 11.346], [1.569, 7.714, 11.41], [-1.584, 5.602, 11.43], [1.563, 5.646, 11.49], [-0.031, 5.537, 12.96], [-0.039, 0.368, 13.022], [-1.253, 8.011, 14.0], [-0.742, 2.997, 14.948], [1.241, 5.326, 15.563], [-1.91, 5.781, 15.994], [-0.173, 8.16, 16.53], [1.951, 6.538, 18.166], [0.193, 4.054, 18.079], [-1.172, 6.702, 19.094], [0.348, 9.247, 19.229], [1.142, 5.223, 21.15], [-0.581, 2.721, 20.891]]}, "structure_relaxed_in_r2scan": {"lattice_angstrom": [[3.145, 5.098, 0.0], [-3.145, 5.098, 0.0], [-2.08, 3.501, 37.39]], "species": ["Mg", "Ga", "Ga", "Mg", "Mg", "N", "N", "Mg", "Mg", "Ga", "Ga", "N", "N", "N", "N", "Al", "Al", "Ga", "Ga", "N", "N", "Al", "N", "Al", "N", "Ga", "N", "Ga", "N", "Al", "N", "Al", "N", "Ga", "N", "Ga", "N", "Al", "N", "Al", "N", "Ga", "N", "Ga", "N", "Al", "N", "Al", "N", "Ga", "N", "Ga", "N", "Al", "N", "Al", "N", "Ga", "N", "Ga", "N", "Al", "Al", "N", "N", "N", "N", "Ga", "Ga", "Al", "Al", "N", "N", "Ga", "Mg", "N", "N", "Mg", "Mg", "Ga", "Mg", "Mg", "Mg", "Mg", "Mg", "Mg", "Mg", "Mg", "Mg", "Mg"], "cartesian_positions_angstrom": [[0.059, 1.696, -15.476], [1.395, 4.429, -15.667], [-0.669, 5.45, -14.189], [-1.594, 3.04, -13.075], [1.593, 2.905, -13.069], [0.0, 8.211, -11.69], [0.006, 2.995, -11.687], [-0.02, 5.072, -11.333], [0.015, 10.24, -11.281], [1.562, 7.603, -10.474], [-1.562, 7.613, -10.46], [1.548, 5.739, -10.369], [-1.551, 5.753, -10.331], [1.574, 3.25, -8.674], [-1.573, 3.241, -8.681], [1.567, 5.149, -8.622], [-1.568, 5.144, -8.606], [0.0, 2.558, -7.743], [-0.0, 7.658, -7.74], [-0.003, 0.603, -7.689], [0.002, 5.703, -7.68], [0.001, 5.113, -5.895], [-0.0, 3.216, -5.914], [-0.001, 0.017, -5.899], [0.0, 8.316, -5.913], [-1.573, 2.55, -4.994], [1.573, 5.681, -4.994], [1.573, 2.55, -4.994], [-1.573, 5.681, -4.994], [1.573, 5.109, -3.178], [1.573, 3.217, -3.178], [-1.573, 5.109, -3.178], [-1.573, 3.217, -3.178], [0.0, 2.55, -2.27], [0.0, 0.584, -2.27], [0.0, 7.647, -2.27], [0.0, 5.681, -2.27], [0.0, 0.012, -0.454], [0.0, 8.314, -0.454], [0.0, 5.109, -0.454], [0.0, 3.217, -0.454], [1.573, 2.55, 0.454], [-1.573, 5.681, 0.454], [-1.573, 2.55, 0.454], [1.573, 5.681, 0.454], [-1.573, 5.109, 2.27], [-1.573, 3.217, 2.27], [1.573, 5.109, 2.27], [1.573, 3.217, 2.27], [0.0, 7.647, 3.178], [0.0, 5.681, 3.178], [0.0, 2.55, 3.178], [0.0, 0.584, 3.178], [0.0, 5.109, 4.994], [0.0, 3.217, 4.994], [0.0, 0.012, 4.994], [0.0, 8.314, 4.994], [-1.571, 2.555, 5.905], [1.573, 5.689, 5.901], [1.572, 2.548, 5.895], [-1.572, 5.682, 5.906], [1.578, 5.103, 7.7], [-1.569, 5.105, 7.714], [1.578, 3.21, 7.709], [-1.561, 3.212, 7.737], [0.009, 5.681, 8.62], [0.0, 0.59, 8.619], [0.001, 7.65, 8.635], [0.019, 2.552, 8.649], [0.053, 5.065, 10.395], [-0.036, 10.178, 10.399], [-0.038, 8.321, 10.431], [0.085, 3.21, 10.472], [-1.53, 7.623, 11.374], [1.581, 7.704, 11.394], [-1.573, 5.6, 11.409], [1.574, 5.641, 11.473], [-0.029, 5.553, 12.952], [-0.033, 0.358, 13.021], [-1.203, 7.994, 14.038], [-0.764, 3.002, 14.919], [1.229, 5.307, 15.526], [-1.926, 5.799, 15.974], [-0.162, 8.159, 16.582], [1.92, 6.494, 18.156], [0.08, 4.028, 17.99], [-1.243, 6.625, 19.093], [0.306, 9.14, 19.293], [1.009, 5.41, 21.042], [-0.424, 2.715, 20.847]]}}, {"contact_face": "(10-10)", "contact_strains_percent": [-1.1, -1.1], "area_angstrom2": 32.1, "formula": "Al16Ga17Mg19N36", "electron_barrier_eV": 2.87, "hole_barrier_eV": 1.32, "interface_energy_J_per_m2": -0.02, "rough_electron_barrier_at_the_opposite_face_eV": 1.48, "k_mesh": [6, 6, 1], "largest_force_eV_per_angstrom": 0.11, "relaxation_settled": true, "thickest_mixed_layer_angstrom": 1.3, "contact_atoms": 19, "contact_atoms_over_3.6_angstrom_from_the_semiconductors": 12, "structure_from_the_learned_potential": {"lattice_angstrom": [[3.145, 5.098, 0.0], [-3.145, 5.098, 0.0], [0.01, 5.087, 36.253]], "species": ["Mg", "Mg", "Mg", "Mg", "N", "N", "Mg", "Al", "N", "N", "Ga", "Ga", "N", "N", "Al", "Al", "N", "N", "Ga", "Ga", "Al", "N", "Al", "N", "Ga", "N", "Ga", "N", "Al", "N", "Al", "N", "Ga", "N", "Ga", "N", "Al", "N", "Al", "N", "Ga", "N", "Ga", "N", "Al", "N", "Al", "N", "Ga", "N", "Ga", "N", "Al", "N", "Al", "N", "Ga", "N", "Ga", "N", "Al", "Al", "N", "N", "N", "Ga", "Ga", "N", "Mg", "N", "N", "Al", "Ga", "Mg", "N", "N", "Mg", "Mg", "Mg", "Mg", "Mg", "Mg", "Mg", "Mg", "Mg", "Mg", "Mg", "Mg"], "cartesian_positions_angstrom": [[-1.594, 5.469, -14.747], [1.543, 5.471, -14.742], [-1.576, 2.919, -13.028], [1.582, 2.917, -13.029], [-0.0, 8.151, -11.596], [-0.001, 3.15, -11.512], [-0.001, 10.235, -11.488], [-0.0, 5.01, -11.182], [-1.516, 5.681, -10.415], [1.515, 5.681, -10.415], [1.517, 7.6, -10.426], [-1.518, 7.6, -10.427], [-1.578, 3.209, -8.655], [1.577, 3.209, -8.656], [-1.575, 5.105, -8.609], [1.576, 5.105, -8.61], [-0.0, 0.583, -7.719], [-0.0, 5.673, -7.706], [-0.0, 2.542, -7.722], [-0.0, 7.633, -7.707], [0.001, 5.104, -5.886], [-0.0, 3.21, -5.918], [0.0, 0.013, -5.89], [-0.0, 8.314, -5.913], [-1.573, 2.55, -4.994], [1.573, 5.681, -4.994], [1.573, 2.55, -4.994], [-1.573, 5.681, -4.994], [1.573, 5.109, -3.178], [1.573, 3.217, -3.178], [-1.573, 5.109, -3.178], [-1.573, 3.217, -3.178], [0.0, 2.55, -2.27], [0.0, 0.584, -2.27], [0.0, 7.647, -2.27], [0.0, 5.681, -2.27], [0.0, 0.012, -0.454], [0.0, 8.314, -0.454], [0.0, 5.109, -0.454], [0.0, 3.217, -0.454], [1.573, 2.55, 0.454], [-1.573, 5.681, 0.454], [-1.573, 2.55, 0.454], [1.573, 5.681, 0.454], [-1.573, 5.109, 2.27], [-1.573, 3.217, 2.27], [1.573, 5.109, 2.27], [1.573, 3.217, 2.27], [0.0, 7.647, 3.178], [0.0, 5.681, 3.178], [0.0, 2.55, 3.178], [0.0, 0.584, 3.178], [0.0, 5.109, 4.994], [0.0, 3.217, 4.994], [0.0, 0.012, 4.994], [0.0, 8.314, 4.994], [-1.571, 2.55, 5.903], [1.583, 5.685, 5.892], [1.571, 2.553, 5.903], [-1.584, 5.688, 5.89], [-1.563, 5.111, 7.705], [1.567, 5.121, 7.713], [-1.561, 3.216, 7.722], [1.558, 3.226, 7.726], [-0.002, 5.741, 8.512], [-0.011, 7.661, 8.612], [0.008, 2.529, 8.642], [0.006, 0.552, 8.681], [-0.064, 5.066, 10.389], [-0.02, 3.07, 10.486], [0.016, 8.292, 10.49], [0.054, 10.176, 10.513], [1.564, 7.501, 11.158], [-1.58, 7.643, 11.51], [1.618, 5.63, 11.635], [-1.658, 5.587, 11.708], [-0.038, 5.397, 12.994], [-0.02, 0.414, 13.105], [-0.019, 7.998, 14.928], [0.001, 2.932, 14.968], [1.558, 5.469, 15.869], [-1.587, 5.46, 15.886], [1.567, 2.918, 17.711], [-1.586, 2.914, 17.706], [-0.012, 5.463, 18.684], [-0.012, 0.367, 18.689], [-0.01, 2.915, 20.477], [-0.009, 8.009, 20.491]]}, "structure_relaxed_in_r2scan": {"lattice_angstrom": [[3.145, 5.098, 0.0], [-3.145, 5.098, 0.0], [0.024, 5.093, 36.342]], "species": ["Mg", "Mg", "Mg", "Mg", "N", "N", "Mg", "Al", "N", "N", "Ga", "Ga", "N", "N", "Al", "Al", "N", "N", "Ga", "Ga", "Al", "N", "Al", "N", "Ga", "N", "Ga", "N", "Al", "N", "Al", "N", "Ga", "N", "Ga", "N", "Al", "N", "Al", "N", "Ga", "N", "Ga", "N", "Al", "N", "Al", "N", "Ga", "N", "Ga", "N", "Al", "N", "Al", "N", "Ga", "N", "Ga", "N", "Al", "Al", "N", "N", "N", "Ga", "Ga", "N", "Mg", "N", "N", "Al", "Ga", "Mg", "N", "N", "Mg", "Mg", "Mg", "Mg", "Mg", "Mg", "Mg", "Mg", "Mg", "Mg", "Mg", "Mg"], "cartesian_positions_angstrom": [[-1.592, 5.488, -14.767], [1.532, 5.482, -14.759], [-1.58, 2.936, -13.045], [1.58, 2.936, -13.044], [0.001, 8.169, -11.585], [-0.0, 3.165, -11.489], [-0.001, 10.248, -11.474], [0.001, 5.052, -11.242], [-1.507, 5.694, -10.405], [1.508, 5.694, -10.403], [1.526, 7.615, -10.435], [-1.525, 7.614, -10.436], [-1.579, 3.215, -8.646], [1.579, 3.214, -8.646], [-1.572, 5.111, -8.62], [1.572, 5.111, -8.62], [0.0, 0.588, -7.717], [0.0, 5.677, -7.696], [0.0, 2.546, -7.729], [0.0, 7.636, -7.714], [-0.0, 5.104, -5.892], [0.0, 3.208, -5.915], [0.0, 0.013, -5.898], [0.0, 8.312, -5.91], [-1.573, 2.55, -4.994], [1.573, 5.681, -4.994], [1.573, 2.55, -4.994], [-1.573, 5.681, -4.994], [1.573, 5.109, -3.178], [1.573, 3.217, -3.178], [-1.573, 5.109, -3.178], [-1.573, 3.217, -3.178], [0.0, 2.55, -2.27], [0.0, 0.584, -2.27], [0.0, 7.647, -2.27], [0.0, 5.681, -2.27], [0.0, 0.012, -0.454], [0.0, 8.314, -0.454], [0.0, 5.109, -0.454], [0.0, 3.217, -0.454], [1.573, 2.55, 0.454], [-1.573, 5.681, 0.454], [-1.573, 2.55, 0.454], [1.573, 5.681, 0.454], [-1.573, 5.109, 2.27], [-1.573, 3.217, 2.27], [1.573, 5.109, 2.27], [1.573, 3.217, 2.27], [0.0, 7.647, 3.178], [0.0, 5.681, 3.178], [0.0, 2.55, 3.178], [0.0, 0.584, 3.178], [0.0, 5.109, 4.994], [0.0, 3.217, 4.994], [0.0, 0.012, 4.994], [0.0, 8.314, 4.994], [-1.571, 2.547, 5.907], [1.584, 5.685, 5.886], [1.571, 2.551, 5.908], [-1.584, 5.688, 5.884], [-1.564, 5.11, 7.702], [1.566, 5.119, 7.713], [-1.562, 3.215, 7.717], [1.558, 3.225, 7.725], [-0.002, 5.739, 8.503], [-0.009, 7.657, 8.609], [0.005, 2.528, 8.644], [0.006, 0.552, 8.668], [-0.064, 5.064, 10.388], [-0.029, 3.073, 10.479], [0.021, 8.291, 10.477], [0.048, 10.169, 10.507], [1.562, 7.496, 11.163], [-1.577, 7.62, 11.466], [1.616, 5.627, 11.619], [-1.659, 5.584, 11.693], [-0.04, 5.367, 12.985], [-0.023, 0.436, 13.101], [-0.011, 8.007, 14.929], [0.009, 2.94, 14.981], [1.567, 5.476, 15.909], [-1.581, 5.472, 15.924], [1.571, 2.929, 17.734], [-1.577, 2.928, 17.741], [-0.007, 5.477, 18.738], [-0.004, 0.381, 18.753], [0.002, 2.938, 20.519], [-0.001, 8.019, 20.532]]}}], "notes_on_the_results": {"notes": ["in cell 2 one or more of the contact's atoms have at least four N neighbours, as in their nitride, which the mixed layer's thickness can miss; the barrier is that of this reacted interface", "in cell 2 the two interfaces together hold much more N than the semiconductor's formula gives, as the search could add and remove atoms; a real contact with less N to draw on could have another barrier", "in 1 of its 2 cells the two crystals have mixed, so the interface isn't abrupt: the barrier there is that of the mixed layer found, and not of the contact's own crystal and face, and the interface energy includes the heat of that reaction, as far as this thin cell and short search let it go", "the search could add or remove atoms at the chemical potentials given, as if from a reservoir, and the interface energy includes what that gained; had the two crystals been their only source, with pure elements left over or the alloy's proportions shifted, the same cells would give 0.33 J/m², or less if those elements reacted in turn"]}, "run_times": ["structure search with the learned potential PET-MAD, 2 runs (88 to 90 atoms): 284 to 313 s each on 16 vCPUs (AMD EPYC, Intel Xeon).", "r²SCAN relaxation in our DFT code, 2 runs (88 to 90 atoms): 146 to 166 s each on 16 vCPUs (Intel Xeon).", "r²SCAN single point in our DFT code (90 atoms): 219 s on 16 vCPUs (AMD EPYC).", "r²SCAN single point in our DFT code (88 atoms): 253 s on 16 vCPUs (Intel Xeon)."]}